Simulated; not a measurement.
{"formula": "Zr5MnSb3", "space_group": "P-62m", "property": "orbital make-up of the electronic states", "method": {"name": "r²SCAN, with Löwdin's projections of the states", "program": "our DFT code", "known_error": "In our tests on 61 crystals, our DFT code and VASP agreed within 0.05 eV on a centre and 1 point on a share nine times in ten, but another choice of orbitals often changes a share by 10 to 60% of itself, and typically moves a centre by 0.1 eV, or by 0.3 for an early metal's d and 0.7 for a metal's p."}, "notes": ["Our DFT code projects the states on free atoms' orbitals, made orthogonal by Löwdin's method, and our own script averages over energy, so counts and shares are approximate.", "A shell's centre is the mean energy of the middle 80% of its filled states, over all its element's atoms, and its marks are the means around their 10% and 90% points. Its count includes its share of the bonds, so a formally empty shell has one too.", "Energies are from the Fermi level, and states are counted down to −12 eV, or −17 for Zr 4d, Sb 5s and Sb 5p. A shell may have gaps between its marks, so its centre is a mean and needn't be a level. Weight in a distant band can pull a mark far out, and the centre too.", "Densities of states are of both spins, and are converged to about 5%, except beside narrow peaks and in dips. Those at the Fermi level are averaged over about 0.1 eV, so beside a steep edge they take in its tail.", "The rest of the states lies in shells that aren't named, such as most elements' outer s, or in no orbital, as between the atoms. Most metals' empty p shells aren't projected on, so their neighbours' counts and shares take in part of that weight.", "These states are calculated without spin–orbit coupling, which would split Sb 5p.", "The remaining notes are on the crystal's structure and ground state.", "r²SCAN can give a metal moments that are too large, or that the real one lacks, and can choose the wrong order."], "values": {"filled_shells": {"Zr 4d": {"electrons_per_atom": 3.3, "centre_eV": -1.97, "lower_mark_eV": -5.5, "upper_mark_eV": -0.4}, "Mn 3d": {"electrons_per_atom": 5.6, "centre_eV": -2.82, "lower_mark_eV": -3.9, "upper_mark_eV": -0.8}, "Sb 5s": {"electrons_per_atom": 1.5, "centre_eV": -10.31, "lower_mark_eV": -11.1, "upper_mark_eV": -8.0}, "Sb 5p": {"electrons_per_atom": 3.6, "centre_eV": -3.74, "lower_mark_eV": -5.4, "upper_mark_eV": -2.0}}, "states_at_the_fermi_level_per_eV_per_atom": 0.57, "mean_states_per_eV_per_atom_in_ranges_from_the_fermi_level": {"−1.5 to 0 eV": 0.76, "−0.3 to 0 eV": 0.62, "0 to 0.3 eV": 0.67, "0 to 1.5 eV": 0.66}, "shares_at_the_fermi_level_percent": {"Zr 4d": 69, "Mn 3d": 18, "Sb 5p": 4, "Sb 5s": 1, "the rest": 8}, "states_at_the_fermi_level_per_eV_per_atom_of_its_element": {"Zr 4d": 0.71, "Mn 3d": 0.94, "Sb 5s": 0.009, "Sb 5p": 0.069}}, "structure": {"cell": {"a": 8.689, "c": 5.826}, "sites": [["Zr", "3f", 0.2555, 0, 0], ["Zr", "3g", 0.7137, 0, 0.5], ["Zr", "4h", "1/3", "2/3", 0.2518], ["Mn", "2e", 0, 0, 0.2854], ["Sb", "3f", 0.6093, 0, 0], ["Sb", "3g", 0.3725, 0, 0.5]], "relaxed_in": "r²SCAN", "starting_structure": "a calculated one from the Materials Cloud three-dimensional crystals database, as copied in the data set Massive Atomic Diversity"}, "ground_state": {"method": "r²SCAN", "program": "our DFT code", "energy_above_hull_meV_per_atom": 56, "magnetic_order": "antiferromagnetic"}, "notes_on_the_results": {"notes": ["Within 1.5 eV of the Fermi level the density of states, per eV and atom and averaged over about 0.1 eV, is highest (1.04) at −0.45 eV. It stays above half of that from −1.38 to +0.38 eV. Within 1.5 eV of the Fermi level it is lowest (0.49) at +0.65 eV.", "The remaining notes are on the crystal's structure and ground state.", "The crystal's relaxation began in space group P6_3/mcm with 18 atoms in the primitive cell, and didn't keep that symmetry.", "Against the structure on which the magnetic orders were first compared, the lowest one's relaxation shifts atoms by up to 0.21 Å."]}, "run_times": {"this_property": ["Our DFT code, r²SCAN single point with density of states (36 atoms, 5×5×5 k-mesh, 10×10×10 k-mesh for the density of states, spin-polarised): 17 min on 16 vCPUs (AMD EPYC)."]}}